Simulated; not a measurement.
{"material": "amorphous In₈₅Si₈Ga₇ oxide", "family": "amorphous oxide semiconductors", "design": {"base": "In", "second": "Si", "second_percent": 8, "third": "Ga", "third_percent": 7, "fourth": null, "fourth_percent": 0}, "nominal_atomic_percent": {"Ga": 2.76, "In": 33.46, "O": 60.63, "Si": 3.15}, "method": "One cell of this glass, which learned potentials quenched from the melt and DFT then relaxed. One cell's values scatter about the glass's. Springs kept the hot anions from pairing. So fast a quench leaves more disorder than a real glass has, and the composition may really crystallise or unmix. VASP then calculated the cells in r²SCAN+rVV10 at one k-point, without spin. A cell counts as relaxed if no force is over 0.15 eV/Å. A learned potential proposes how the ions follow a strain or a field, and directions in which it slides are pinned. That can leave one cell's modulus a fifth too high. The moduli are Voigt's averages, an upper bound. Neighbours are counted within 1.32 times the cation's usual distance to its three nearest anions, and their means are over the cations. The mean bond length averages each kind of bond's median. The formation energy is from the elements' crystals and molecules, whose runs had their own cutoff and k-meshes, with no correction. The electrons' responses are plain r²SCAN's. The spectrum is of independent electrons on a finer mesh, with the empty bands raised by HSE06's shift. Tauc's line is fitted where α is 30,000 to 200,000 per cm, and no gap is given where it ends well below the cells' lowest transitions. The index is at 633 nm, from ε∞ in a finite field, with that spectrum's dispersion.", "check_against_measurements": {"summary": "Against measurements on dense films and bulk glasses of oxides and oxynitrides, this method's mean error, and its root-mean-square error in a change, were: density 1% low and 5% (45 cases); Young's modulus 18% low and 21% (29 cases); index 1% high and 3% (34 cases); dielectric constant κ 3% low and 37% (76 cases); Tauc gap 13% low and 23% (31 cases, and 1 with no value). Over amorphous materials of all sorts, they were 1% high and 2% for 50 bond lengths, and 1% high and 13% for 53 coordination numbers. No formation energy or thermal conductivity was compared.", "properties": {"density": {"bar": "met", "least_change_taken_as_resolved": "12%"}, "Young's modulus": {"bar": "missed, with an error in a change of 21% (23% among films), against a bar of 11% and 64% for predicting no change", "least_change_taken_as_resolved": "26%"}, "refractive index": {"bar": "missed, with an error in a change of 4.1% among films, against a bar of 3.5% and 19% for predicting no change", "least_change_taken_as_resolved": "7%"}, "dielectric constant κ": {"bar": "missed, with an error in a change of 37% (45% among films), against a bar of 15% and 90% for predicting no change", "least_change_taken_as_resolved": "57%"}, "mean bond length": {"bar": "missed, with an error in a change of 2.7% among films, against a bar of 2% and 22% for predicting no change", "least_change_taken_as_resolved": "4%"}, "mean coordination number": {"bar": "missed, with an error in a change of 13% (15% among films), against a bar of 10% and 69% for predicting no change", "least_change_taken_as_resolved": "17%"}}}, "atoms_in_the_cell": {"Ga": 2, "In": 34, "O": 62, "Si": 4}, "density_g_per_cm3": 6.512, "youngs_modulus_gpa": 101.47, "mean_coordination": 5.425, "mean_bond_length_angstrom": 2.1, "formation_energy_ev_per_atom": -1.938, "bulk_modulus_gpa": 118.079, "shear_modulus_gpa": 37.394, "failures": [], "structure_from_the_learned_potential": {"cubic_cell_side_angstrom": 10.972, "positions_angstrom": {"Ga": [[5.84, 1.239, 9.836], [9.876, 8.444, 7.04]], "In": [[7.678, 6.451, 8.674], [8.326, 6.199, 1.003], [7.198, 1.466, 1.692], [1.123, 10.416, 6.005], [4.491, 10.94, 4.092], [8.749, 3.432, 9.819], [1.568, 10.048, 2.645], [5.903, 4.535, 2.966], [8.447, 4.235, 5.809], [0.447, 2.777, 7.467], [0.125, 7.418, 0.913], [3.745, 6.779, 0.261], [5.462, 5.823, 5.894], [3.344, 2.753, 5.41], [2.406, 4.866, 2.657], [0.765, 4.224, 0.046], [3.292, 7.681, 4.855], [9.676, 3.807, 2.612], [6.156, 2.758, 7.34], [0.589, 5.437, 5.419], [8.952, 0.334, 8.243], [2.906, 1.929, 9.821], [6.921, 9.18, 5.96], [6.111, 7.932, 2.939], [2.978, 5.063, 7.856], [0.604, 1.704, 3.947], [4.892, 7.893, 8.429], [10.659, 0.774, 0.344], [7.868, 9.29, 10.843], [5.61, 4.278, 10.481], [4.469, 9.992, 0.44], [1.532, 9.466, 9.382], [9.048, 9.898, 3.125], [3.453, 1.879, 2.053]], "O": [[10.522, 5.044, 9.528], [3.504, 8.69, 9.941], [7.906, 10.88, 4.656], [9.195, 7.662, 10.903], [2.006, 4.069, 6.251], [10.035, 7.928, 2.872], [7.578, 4.374, 7.835], [7.65, 3.486, 2.272], [3.541, 10.551, 2.196], [10.265, 5.441, 1.353], [9.966, 2.138, 8.817], [2.443, 3.36, 0.893], [7.556, 2.267, 5.841], [9.397, 10.525, 10.09], [3.944, 3.723, 3.493], [10.12, 2.897, 0.526], [5.507, 1.405, 2.889], [1.351, 1.53, 6.062], [6.578, 7.886, 9.762], [0.949, 9.292, 0.834], [0.758, 7.451, 9.734], [4.277, 0.499, 8.854], [7.129, 6.201, 2.545], [1.84, 3.524, 9.01], [8.048, 7.996, 4.546], [4.308, 5.878, 9.367], [9.738, 0.804, 6.377], [1.119, 6.164, 7.539], [6.365, 10.769, 10.947], [0.202, 9.543, 7.657], [1.891, 6.079, 0.961], [4.674, 8.153, 1.43], [2.732, 10.085, 7.383], [2.497, 9.531, 4.565], [7.565, 5.135, 10.353], [9.496, 2.189, 4.178], [10.461, 7.618, 5.494], [10.3, 4.213, 6.51], [4.797, 5.084, 1.175], [6.72, 4.628, 4.884], [5.367, 9.138, 4.546], [9.515, 5.587, 4.247], [5.325, 9.646, 7.316], [1.061, 1.049, 1.957], [0.01, 10.526, 4.097], [7.001, 1.152, 8.358], [4.279, 1.271, 0.239], [4.612, 3.996, 6.645], [1.853, 6.368, 4.07], [9.622, 6.918, 8.061], [9.04, 0.521, 1.782], [6.548, 7.166, 7.04], [6.975, 2.509, 10.776], [4.803, 6.515, 4.011], [4.889, 2.929, 9.14], [8.376, 9.4, 7.376], [3.788, 6.877, 6.781], [2.806, 1.349, 3.984], [4.496, 0.931, 6.183], [0.686, 3.789, 3.467], [1.333, 0.522, 9.903], [7.47, 9.162, 1.954]], "Si": [[8.66, 1.237, 5.251], [4.184, 10.802, 7.392], [9.451, 7.23, 4.236], [0.055, 6.37, 8.737]]}}, "structure_relaxed_by_dft": {"cubic_cell_side_angstrom": 10.949, "positions_angstrom": {"Ga": [[5.835, 1.241, 9.824], [9.862, 8.434, 7.012]], "In": [[7.667, 6.467, 8.679], [8.291, 6.223, 1.013], [7.178, 1.454, 1.692], [1.127, 10.376, 5.989], [4.472, 10.9, 4.09], [8.717, 3.448, 9.778], [1.555, 10.026, 2.626], [5.889, 4.506, 2.967], [8.428, 4.239, 5.818], [0.449, 2.749, 7.467], [0.121, 7.4, 0.88], [3.724, 6.773, 0.246], [5.449, 5.809, 5.891], [3.344, 2.745, 5.397], [2.42, 4.867, 2.64], [0.755, 4.223, 0.037], [3.273, 7.662, 4.857], [9.652, 3.803, 2.601], [6.128, 2.732, 7.311], [0.593, 5.395, 5.384], [8.946, 0.327, 8.224], [2.904, 1.958, 9.835], [6.911, 9.15, 5.952], [6.076, 7.901, 2.933], [2.973, 5.048, 7.838], [0.604, 1.704, 3.948], [4.872, 7.885, 8.411], [10.631, 0.803, 0.329], [7.861, 9.284, 10.817], [5.591, 4.283, 10.453], [4.458, 9.972, 0.437], [1.514, 9.456, 9.385], [9.027, 9.87, 3.118], [3.459, 1.889, 2.061]], "O": [[10.475, 5.027, 9.494], [3.487, 8.673, 9.923], [7.881, 10.855, 4.643], [9.172, 7.642, 10.834], [2.006, 4.052, 6.231], [10.033, 7.912, 2.84], [7.557, 4.359, 7.845], [7.624, 3.459, 2.291], [3.526, 10.532, 2.184], [10.231, 5.439, 1.349], [9.944, 2.123, 8.818], [2.431, 3.332, 0.871], [7.542, 2.266, 5.83], [9.402, 10.496, 10.068], [3.936, 3.701, 3.484], [10.086, 2.906, 0.529], [5.503, 1.392, 2.911], [1.36, 1.51, 6.067], [6.544, 7.897, 9.751], [0.969, 9.267, 0.801], [0.756, 7.423, 9.696], [4.254, 0.482, 8.865], [7.11, 6.176, 2.565], [1.828, 3.538, 9.0], [8.061, 7.999, 4.536], [4.308, 5.863, 9.345], [9.724, 0.808, 6.355], [1.117, 6.139, 7.5], [6.363, 10.752, 0.007], [0.195, 9.546, 7.663], [1.88, 6.059, 0.946], [4.64, 8.134, 1.439], [2.735, 10.041, 7.356], [2.501, 9.514, 4.546], [7.536, 5.151, 10.346], [9.473, 2.179, 4.147], [10.486, 7.625, 5.463], [10.285, 4.174, 6.491], [4.764, 5.073, 1.182], [6.71, 4.618, 4.882], [5.355, 9.104, 4.544], [9.505, 5.579, 4.247], [5.329, 9.635, 7.305], [1.044, 1.048, 1.956], [0.004, 10.493, 4.091], [6.99, 1.138, 8.337], [4.303, 1.295, 0.256], [4.599, 3.987, 6.631], [1.856, 6.354, 4.05], [9.596, 6.89, 8.005], [9.013, 0.495, 1.756], [6.545, 7.154, 7.024], [6.966, 2.523, 10.756], [4.775, 6.483, 4.004], [4.864, 2.929, 9.11], [8.356, 9.382, 7.373], [3.774, 6.869, 6.779], [2.795, 1.333, 3.984], [4.495, 0.947, 6.193], [0.695, 3.796, 3.47], [1.344, 0.543, 9.886], [7.468, 9.092, 1.941]], "Si": [[8.64, 1.238, 5.23], [4.177, 10.781, 7.391], [9.463, 7.224, 4.219], [0.047, 6.346, 8.693]]}}, "run_times": ["melt and quench on the learned potential PET-MAD-S 1.6 (with VASP's single points, to correct its pressure), 6 runs (99 to 102 atoms): 2,326 to 5,175 s each on 16 vCPUs (AMD EPYC, Intel Xeon).", "r²SCAN+rVV10 relaxation in VASP, 6 runs (99 to 102 atoms): 1,292 to 3,974 s each on 16 vCPUs (AMD EPYC, Intel Xeon).", "r²SCAN response to a field in VASP, 4 runs (99 atoms): 1,876 to 3,762 s each on 16 vCPUs (AMD EPYC, Intel Xeon).", "r²SCAN+rVV10 force constants in VASP, 4 runs (99 atoms): 1,547 to 1,956 s each on 16 vCPUs (AMD EPYC, Intel Xeon).", "r²SCAN+rVV10 elastic constants in VASP, 6 runs (99 to 102 atoms): 2,316 to 3,424 s each on 16 vCPUs (AMD EPYC, Intel Xeon).", "HSE06 levels in VASP, 4 runs (99 atoms): 353 to 471 s each on 16 vCPUs (AMD EPYC).", "r²SCAN optical spectrum in VASP, 4 runs (99 atoms): 1,809 to 3,729 s each on 16 vCPUs (AMD EPYC)."]}